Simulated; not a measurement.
{"formula": "Zr3NiRhAuZn3", "space_group": "P-6", "property": "Mössbauer parameters", "of": {"nucleus": "197Au"}, "method": {"name": "r²SCAN", "program": "dft", "known_error": "Those of linear gold(I) were 11 to 38% too small, and those of square-planar gold(III) up to 1.9 mm/s off, most of all where the measured one is near zero."}, "notes": ["Spin–orbit coupling is left out, which can move the gradients at and beside Au. In our tests it moved some heavy elements' by next to nothing, and Bi's in Bi₂Se₃ by over half.", "The line was fitted to shifts from −1.47 to +2.45 mm/s, so one outside that range may be further off."], "values": {"sites": {"Au": {"isomer_shift_mm_per_s": null, "quadrupole_splitting_mm_per_s": 1.91, "Vzz_1e21_V_per_m2": 18.0, "asymmetry": 0, "Vzz_axis": "along c"}}}, "structure": {"cell": {"a": 7.142, "c": 3.42}, "sites": [["Zr", "3j", 0.0741, 0.3316, 0], ["Ni", "1b", 0, 0, 0.5], ["Rh", "1d", "1/3", "2/3", 0.5], ["Au", "1e", "2/3", "1/3", 0], ["Zn", "3k", 0.3865, 0.3243, 0.5]], "relaxed_in": "r²SCAN", "starting_structure": "a calculated one from the Open Quantum Materials Database"}, "ground_state": {"method": "r²SCAN", "program": "dft", "energy_above_hull_meV_per_atom": 8, "magnetic_order": "none"}, "notes_on_the_results": {"notes": ["The parameters are for atoms at rest. Velocities are for the γ ray of 77.3 keV. The splitting has the sign of eQVzz, for the ground level's tabulated quadrupole moment Q of +547 mb (Stone, IAEA, INDC(NDS)-0833, 2021).", "At Au the isomer shift comes out as +5.22 mm/s.", "By Löwdin's projections in the DFT code, Au's d orbitals hold 9.65 electrons, and dxy + dx²−y² − (dxz + dyz)/2 − dz² is −0.06, with z along the axis of Vzz. These counts move charge from anions to cations, so they compare only between sites with like neighbours, and to about 0.03 electron. A positive imbalance makes Vzz more positive, but uneven p orbitals, which aren't counted, often outweigh it.", "The isomer shift is against a source in Pt, from the density at the nucleus by a straight line that is fitted to the measured shifts of 12 sites. It misses those by nearly a fifth of their range, so the shift isn't given as a value."]}, "run_times": {"this_property": ["r²SCAN single point with electric field gradients (9 atoms, 3,456 k-points): 3.3 min on 4 vCPUs (Intel Xeon).", "r²SCAN single point with electric field gradients on a coarser k-mesh as a check (9 atoms, 1,539 k-points): 52 s on 4 vCPUs (Intel Xeon).", "r²SCAN single point (9 atoms, 735 k-points): 40 s on 4 vCPUs (AMD EPYC).", "Together these used 19 vCPU-minutes."]}}